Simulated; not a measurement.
{"material": "Ca(111) on Ta₂C(01−12) (anti-CdI₂ structure)", "family": "metal films on conducting carbides and nitrides", "design": {"metal": "Ca(111)", "substrate": "Ta2C(01-12)"}, "interface": "Ca(111) on Ta₂C(01−12) (anti-CdI₂ structure)", "metal_structure": "fcc", "model": "A clean film on a clean face, at 0 K. It is strained to a common cell with at least six of its atoms to a layer, and never to a smaller one or a multiple of that, even where the two lattices match, so it usually meets the face at many different sites. The work of adhesion is the work to part them, or twice the metal's surface energy if that is less. The contact angle follows from it by the Young–Dupré equation.", "method": "r²SCAN+rVV10 with PAW at 450 eV, in the DFT code. The learned potential PET-MAD searched for the face's reconstruction and the film's placing, and DFT relaxed the lowest that it found, with the ceramic's lower half held and the film's outer layers rigid. There is no dipole correction. Each material's crystal and surface energy, and an insulator's band edges, were calculated once beforehand, and aren't among this design's timed runs.", "check_against_measurements": {"summary": "The work of adhesion was compared with published wetting, mostly read at second hand (Samsonov 1980, Xiao 1996, Nicholas 1998, Frage 2002, and others). Nearly all is of liquid drops, whose works were divided by 0.78, the median ratio of the liquids' measured tensions to the calculated surface energies. Only six pairs on these crystals were scored, too few for a verdict. Changes between Ag, Cu, Co and Ni on TiN were 0.89 J/m² off, against 1.68 for predicting none. The one change of substrate was 2.7 J/m² off, against a single doubtful angle for Co on ZrN, so the least change is supported only for a change of metal. On TiN and TiC, Ag, Cu, Co and Sn came out 0.5 to 1.2 J/m² too high. Pairs that reacted in the laboratory or were disputed were left out, though some are allowed here, such as Co on TiC. The angle was not scored, and the height is unchecked. Those six are all on the rock salt structure. Two that were found later, Cu on Mo₂C and Ag on Ti₂SnC, were missed by 0.1 and 0.2 J/m². The second was calculated to wet fully, so its value is just twice silver's surface energy. The other structures are unchecked, as are films of Sb, Bi and compounds.", "properties": {"work of adhesion": {"bar": "missed, with an error in a change of 1.30 J/m² where at most 0.45 was allowed, on 4 independent changes where 8 were needed", "least_change_taken_as_resolved": "1.5 J/m²"}}}, "caution": "Some of these results are doubtful; see the notes after them.", "work_of_adhesion_J_per_m2": 1.12, "work_to_part_J_per_m2": 2.12, "work_to_part_before_sides_relax_J_per_m2": 2.33, "work_to_part_by_PET_MAD_J_per_m2": 1.97, "given_back_as_sides_relax_J_per_m2": {"film": 0.19, "ceramic": 0.03}, "contact_angle_degrees": 0, "metal_surface_energy_J_per_m2": 0.56, "ceramic_surface_energy_mean_of_both_faces_J_per_m2": 3.46, "first_layer_above_highest_ceramic_atom_angstrom": 2.11, "first_layer_to_nearest_ceramic_atom": {"Ca–Ta": {"least_angstrom": 2.98, "mean_angstrom": 3.13, "film_atoms": 10, "film_atoms_near_the_least": 10, "near_means_within_angstrom": 0.35}, "Ca–C": {"least_angstrom": 2.52, "mean_angstrom": 3.36, "film_atoms": 10, "film_atoms_near_the_least": 5, "near_means_within_angstrom": 0.35}}, "in_the_top_angstrom_of_a_cell_of_the_bare_face": "2 Ta and 1 C", "area_angstrom2": 135.8, "film_principal_strains": [0.0496, -0.0293], "angle_as_laid_between_film_shortest_in_plane_bond_and_face_shortest_repeat_degrees": 10.3, "k_mesh": [3, 2, 1], "crystals": ["Ta₂C is indexed in P-3m1, with a = 3.103 Å, c = 4.933 Å, as DFT relaxed it. It started from the Crystallography Open Database's entry 8101059, which PET-MAD relaxed first."], "structure_relaxed_by_PET_MAD": {"cell_angstrom": [[3.103, 7.295, 0.0], [-15.514, 7.295, 0.0], [0.0, 0.0, 30.626]], "elements": ["Ta", "Ta", "Ta", "Ta", "Ta", "Ta", "C", "C", "C", "C", "C", "C", "Ta", "Ta", "Ta", "Ta", "Ta", "Ta", "Ta", "Ta", "Ta", "Ta", "Ta", "Ta", "C", "C", "C", "C", "C", "C", "Ta", "Ta", "Ta", "Ta", "Ta", "Ta", "Ta", "Ta", "Ta", "Ta", "Ta", "Ta", "C", "C", "C", "C", "C", "C", "Ta", "Ta", "Ta", "Ta", "Ta", "Ta", "Ta", "Ta", "Ta", "Ta", "Ta", "Ta", "C", "C", "C", "C", "C", "C", "Ta", "Ta", "Ta", "Ta", "Ta", "Ta", "Ta", "Ta", "Ta", "Ta", "Ta", "Ta", "C", "C", "C", "C", "C", "C", "Ta", "Ta", "Ta", "Ta", "Ta", "Ta", "Ca", "Ca", "Ca", "Ca", "Ca", "Ca", "Ca", "Ca", "Ca", "Ca", "Ca", "Ca", "Ca", "Ca", "Ca", "Ca", "Ca", "Ca", "Ca", "Ca", "Ca", "Ca", "Ca", "Ca", "Ca", "Ca", "Ca", "Ca", "Ca", "Ca", "Ca", "Ca", "Ca", "Ca", "Ca", "Ca", "Ca", "Ca", "Ca", "Ca"], "positions_angstrom": [[-10.859, 12.717, 5.5], [-10.859, 5.422, 5.5], [-7.756, 5.422, 5.5], [-4.653, 5.422, 5.5], [1.553, 5.422, 5.5], [-1.55, 5.422, 5.5], [-12.41, 11.224, 5.597], [-9.307, 11.224, 5.597], [-6.204, 11.224, 5.597], [-6.204, 3.929, 5.597], [0.001, 3.929, 5.597], [-3.102, 3.929, 5.597], [-10.858, 9.789, 6.101], [-7.756, 9.789, 6.101], [-4.653, 9.789, 6.101], [-4.653, 2.494, 6.101], [-13.961, 9.789, 6.101], [-1.55, 2.494, 6.101], [-12.411, 7.457, 7.158], [-9.308, 7.457, 7.158], [-6.205, 7.457, 7.158], [-3.102, 7.457, 7.158], [0.001, 0.162, 7.158], [0.001, 7.457, 7.158], [-10.859, 13.24, 7.527], [-10.859, 5.945, 7.527], [-7.756, 5.945, 7.527], [-4.653, 5.945, 7.527], [1.552, 5.945, 7.527], [-1.551, 5.945, 7.527], [-12.41, 11.744, 7.847], [-9.308, 11.744, 7.847], [-9.308, 4.449, 7.847], [-6.205, 4.449, 7.847], [0.001, 4.449, 7.847], [-3.102, 4.449, 7.847], [-10.86, 9.426, 8.99], [-7.757, 9.426, 8.99], [-4.654, 9.426, 8.99], [-1.551, 9.426, 8.99], [-13.963, 9.426, 8.99], [-1.551, 2.131, 8.99], [-12.411, 7.919, 9.308], [-9.308, 7.919, 9.308], [-6.206, 7.919, 9.308], [-3.103, 7.919, 9.308], [0.0, 0.624, 9.308], [0.0, 7.919, 9.308], [-10.862, 13.721, 9.658], [-10.863, 6.426, 9.651], [-7.758, 6.428, 9.649], [-4.652, 6.429, 9.656], [1.553, 6.431, 9.652], [-1.545, 6.432, 9.652], [-12.4, 11.375, 10.783], [-9.302, 11.38, 10.782], [-6.206, 11.392, 10.764], [-6.215, 4.117, 10.78], [0.001, 4.091, 10.772], [-3.118, 4.112, 10.782], [-10.855, 9.893, 11.119], [-7.754, 9.892, 11.092], [-4.653, 9.903, 11.091], [-4.658, 2.623, 11.109], [-13.96, 9.902, 11.12], [-1.557, 2.62, 11.111], [-12.418, 8.386, 11.496], [-9.315, 8.383, 11.479], [-6.202, 8.387, 11.476], [-3.093, 8.399, 11.487], [-0.004, 1.1, 11.511], [0.002, 8.404, 11.513], [-10.845, 13.347, 12.578], [-10.866, 6.068, 12.566], [-7.775, 6.107, 12.571], [-4.672, 6.13, 12.606], [1.573, 6.062, 12.552], [-1.549, 6.099, 12.564], [-12.396, 11.943, 12.974], [-9.284, 11.931, 12.99], [-9.306, 4.664, 12.986], [-6.236, 4.705, 12.996], [-0.001, 4.696, 12.962], [-3.125, 4.723, 12.99], [-10.837, 10.446, 13.151], [-7.72, 10.412, 13.103], [-4.652, 10.449, 13.092], [-4.682, 3.245, 13.115], [-13.982, 10.496, 13.148], [-1.579, 3.261, 13.12], [-9.0, 19.336, 15.56], [-9.939, 15.502, 15.072], [-13.7, 15.578, 15.053], [-12.396, 19.473, 15.539], [-17.713, 15.555, 15.055], [-21.441, 15.59, 15.137], [-15.847, 19.341, 15.613], [-19.591, 19.333, 15.599], [-8.466, 11.96, 15.578], [-6.389, 15.417, 15.038], [-7.332, 17.85, 18.704], [-8.894, 14.234, 18.701], [-12.933, 13.683, 18.756], [-11.338, 17.275, 18.594], [-15.394, 16.592, 18.593], [-19.401, 15.786, 18.653], [-13.848, 20.262, 18.874], [-17.848, 19.471, 18.91], [-21.893, 18.596, 18.774], [-20.34, 22.236, 18.667], [-8.232, 10.21, 21.922], [-6.68, 13.858, 21.922], [-10.714, 13.128, 21.922], [-9.163, 16.776, 21.922], [-13.196, 16.046, 21.922], [-17.23, 15.317, 21.922], [-11.645, 19.694, 21.922], [-15.678, 18.964, 21.922], [-19.712, 18.235, 21.922], [-18.161, 21.882, 21.922], [-9.473, 18.964, 25.126], [-11.024, 15.317, 25.126], [-15.058, 14.587, 25.126], [-13.507, 18.235, 25.126], [-17.54, 17.505, 25.126], [-21.574, 16.776, 25.126], [-15.989, 21.153, 25.126], [-20.022, 20.423, 25.126], [-8.542, 12.399, 25.126], [-6.991, 16.046, 25.126]]}, "structure_relaxed_by_DFT": {"cell_angstrom": [[3.103, 7.295, 0.0], [-15.514, 7.295, 0.0], [0.0, 0.0, 30.626]], "elements": ["Ta", "Ta", "Ta", "Ta", "Ta", "Ta", "C", "C", "C", "C", "C", "C", "Ta", "Ta", "Ta", "Ta", "Ta", "Ta", "Ta", "Ta", "Ta", "Ta", "Ta", "Ta", "C", "C", "C", "C", "C", "C", "Ta", "Ta", "Ta", "Ta", "Ta", "Ta", "Ta", "Ta", "Ta", "Ta", "Ta", "Ta", "C", "C", "C", "C", "C", "C", "Ta", "Ta", "Ta", "Ta", "Ta", "Ta", "Ta", "Ta", "Ta", "Ta", "Ta", "Ta", "C", "C", "C", "C", "C", "C", "Ta", "Ta", "Ta", "Ta", "Ta", "Ta", "Ta", "Ta", "Ta", "Ta", "Ta", "Ta", "C", "C", "C", "C", "C", "C", "Ta", "Ta", "Ta", "Ta", "Ta", "Ta", "Ca", "Ca", "Ca", "Ca", "Ca", "Ca", "Ca", "Ca", "Ca", "Ca", "Ca", "Ca", "Ca", "Ca", "Ca", "Ca", "Ca", "Ca", "Ca", "Ca", "Ca", "Ca", "Ca", "Ca", "Ca", "Ca", "Ca", "Ca", "Ca", "Ca", "Ca", "Ca", "Ca", "Ca", "Ca", "Ca", "Ca", "Ca", "Ca", "Ca"], "positions_angstrom": [[-10.859, 12.717, 5.5], [-10.859, 5.422, 5.5], [-7.756, 5.422, 5.5], [-4.653, 5.422, 5.5], [1.553, 5.422, 5.5], [-1.55, 5.422, 5.5], [-12.41, 11.224, 5.597], [-9.307, 11.224, 5.597], [-6.204, 11.224, 5.597], [-6.204, 3.929, 5.597], [0.001, 3.929, 5.597], [-3.102, 3.929, 5.597], [-10.858, 9.789, 6.101], [-7.756, 9.789, 6.101], [-4.653, 9.789, 6.101], [-4.653, 2.494, 6.101], [-13.961, 9.789, 6.101], [-1.55, 2.494, 6.101], [-12.411, 7.457, 7.158], [-9.308, 7.457, 7.158], [-6.205, 7.457, 7.158], [-3.102, 7.457, 7.158], [0.001, 0.162, 7.158], [0.001, 7.457, 7.158], [-10.859, 13.24, 7.527], [-10.859, 5.945, 7.527], [-7.756, 5.945, 7.527], [-4.653, 5.945, 7.527], [1.552, 5.945, 7.527], [-1.551, 5.945, 7.527], [-12.41, 11.744, 7.847], [-9.308, 11.744, 7.847], [-9.308, 4.449, 7.847], [-6.205, 4.449, 7.847], [0.001, 4.449, 7.847], [-3.102, 4.449, 7.847], [-10.86, 9.426, 8.99], [-7.757, 9.426, 8.99], [-4.654, 9.426, 8.99], [-1.551, 9.426, 8.99], [-13.963, 9.426, 8.99], [-1.551, 2.131, 8.99], [-12.411, 7.919, 9.308], [-9.308, 7.919, 9.308], [-6.206, 7.919, 9.308], [-3.103, 7.919, 9.308], [0.0, 0.624, 9.308], [0.0, 7.919, 9.308], [-10.859, 13.715, 9.631], [-10.86, 6.421, 9.624], [-7.758, 6.423, 9.62], [-4.654, 6.425, 9.624], [1.552, 6.422, 9.632], [-1.551, 6.424, 9.628], [-12.407, 11.4, 10.762], [-9.302, 11.404, 10.759], [-6.208, 11.414, 10.742], [-6.219, 4.126, 10.745], [-0.002, 4.111, 10.757], [-3.114, 4.121, 10.75], [-10.857, 9.907, 11.08], [-7.756, 9.906, 11.059], [-4.658, 9.913, 11.055], [-4.661, 2.626, 11.073], [-13.963, 9.91, 11.09], [-1.556, 2.622, 11.088], [-12.412, 8.391, 11.47], [-9.31, 8.389, 11.456], [-6.206, 8.394, 11.458], [-3.101, 8.402, 11.467], [-0.002, 1.103, 11.482], [-0.001, 8.404, 11.481], [-10.855, 13.356, 12.566], [-10.866, 6.082, 12.557], [-7.774, 6.113, 12.567], [-4.669, 6.119, 12.569], [1.56, 6.067, 12.564], [-1.554, 6.09, 12.554], [-12.4, 11.899, 12.97], [-9.29, 11.894, 12.997], [-9.305, 4.633, 13.013], [-6.229, 4.668, 13.004], [-0.007, 4.641, 12.96], [-3.131, 4.675, 12.983], [-10.843, 10.417, 13.119], [-7.718, 10.39, 13.088], [-4.646, 10.425, 13.07], [-4.678, 3.209, 13.09], [-13.986, 10.466, 13.127], [-1.589, 3.217, 13.116], [-8.95, 19.388, 15.483], [-9.879, 15.419, 14.96], [-13.588, 15.496, 15.036], [-12.396, 19.544, 15.464], [-17.558, 15.488, 15.01], [-21.362, 15.421, 14.973], [-15.886, 19.419, 15.534], [-19.681, 19.329, 15.538], [-8.385, 12.024, 15.502], [-6.329, 15.336, 14.913], [-7.335, 17.843, 18.558], [-8.926, 14.223, 18.588], [-12.952, 13.669, 18.667], [-11.356, 17.266, 18.413], [-15.384, 16.628, 18.438], [-19.406, 15.823, 18.499], [-13.84, 20.311, 18.757], [-17.859, 19.498, 18.796], [-21.921, 18.601, 18.68], [-20.365, 22.228, 18.521], [-8.234, 10.188, 21.786], [-6.682, 13.835, 21.786], [-10.716, 13.106, 21.786], [-9.164, 16.753, 21.786], [-13.198, 16.024, 21.786], [-17.232, 15.294, 21.786], [-11.647, 19.671, 21.786], [-15.68, 18.942, 21.786], [-19.714, 18.212, 21.786], [-18.162, 21.859, 21.786], [-9.475, 18.942, 24.989], [-11.026, 15.294, 24.989], [-15.06, 14.565, 24.989], [-13.508, 18.212, 24.989], [-17.542, 17.482, 24.989], [-21.576, 16.753, 24.989], [-15.991, 21.13, 24.989], [-20.024, 20.4, 24.989], [-8.544, 12.376, 24.989], [-6.992, 16.024, 24.989]]}, "work_of_adhesion_is_capped": "The calculated work to part is larger than the metal's own work of cohesion, so the work of adhesion is the latter. The work to part is the interface's, and a margin of under about 0.1 J/m² doesn't settle which would break first.", "notes_on_the_results": {"warnings": ["The first layer's atoms have moved sideways against one another by 1.2 Å in rms, so that layer has turned or rearranged under the rest of the film, and the results are for that structure. In PET-MAD this placing takes 1.97 J/m² to part, against a median of 1.97 for all 16.", "Relaxed from where they part, the two sides would give 2.20 J/m². The work to part is less, since a side lies lower when it's relaxed as it was first made."]}, "run_times": ["search of a film's placings with PET-MAD (130 atoms): 100 s on 16 vCPUs (AMD EPYC).", "r²SCAN+rVV10 relaxation of a slab, 5 runs (40 to 130 atoms): 26 to 329 s each on 16 vCPUs (AMD EPYC, Intel Xeon)."]}